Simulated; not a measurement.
{"formula": "CsBiMgBr6", "space_group": "P312", "property": "refractive index and optical absorption", "method": {"name": "r²SCAN with spin–orbit coupling, by independent particles, with the shift that would give HSE06's gap without the coupling, and without excitons, local fields or phonons", "program": "dft", "known_error": "In our tests it missed 15 measured gaps of compounds of Tl, Pb or Bi by 0.4 eV on average, mostly too low, and eight refractive indices were 4% too high."}, "notes": ["Each transition is smeared by 0.1 eV, which limits how well an onset is placed.", "The remaining notes are on the crystal's structure and ground state.", "Without spin–orbit coupling, the gap in r²SCAN+rVV10 of a compound of Pb, Bi or Po can be far wider than the real one, as it is in PbTe and Bi₂Te₃.", "With spin–orbit coupling a gap in r²SCAN+rVV10 is usually too narrow, so it needn't be nearer the real one than the gap without."], "values": {"refractive_index_at_long_wavelengths": 1.92, "electronic_permittivity": 3.68, "refractive_index_at_589_nm": 2.03, "refractive_index_at_589_nm_by_polarisation": {"across c": 2.05, "along c": 1.98}, "birefringence_at_long_wavelengths": 0.05, "birefringence_at_589_nm": 0.069, "abbe_number": 9.7, "onset_of_direct_absorption_at_1_per_μm_eV": 3.26, "onset_above_band_gap_eV": 0.03, "onset_of_direct_absorption_at_10_per_μm_eV": 3.32, "direct_absorption_at_589_nm_per_μm": 0, "efficiency_of_an_ideal_solar_cell_0.5_μm_thick_by_direct_absorption_percent": 2.5}, "structure": {"cell": {"a": 7.132, "c": 8.022}, "sites": [["Cs", "1a", 0, 0, 0], ["Bi", "1d", "1/3", "2/3", 0.5], ["Mg", "1f", "2/3", "1/3", 0.5], ["Br", "6l", 0.3768, 0.0199, 0.3014]], "relaxed_in": "r²SCAN+rVV10", "starting_structure": "a calculated one from the Alexandria database"}, "ground_state": {"method": "r²SCAN+rVV10", "program": "dft", "energy_above_hull_meV_per_atom": 43, "magnetic_order": "none"}, "notes_on_the_results": {"notes": ["Every transition is moved up by 0.46 eV, which without the coupling would make the least direct gap 4.45 eV, as in HSE06. The coupling narrows r²SCAN's least direct gap by 1.19 eV, to 2.80 eV, which the shift makes 3.26 eV. It narrows r²SCAN's band gap by 1.16 eV, and the same change turns the 4.39 eV in HSE06 into 3.23 eV.", "The polarisations' onsets lie close together: their spread, from where one reaches 1 per μm to where all do, is 0.01 eV.", "Up to 10 eV, the mean ε₂, smoothed by 0.1 eV, has 6 peaks, of which the lowest in energy and the most prominent are 3.8 at 3.5 eV, 2.5 at 4.6 eV, 3.5 at 5.3 eV and 3.6 at 6.3 eV.", "Without the coupling, by the same functional and shift, absorption would reach 1 per μm at 4.45 eV, which is 0.06 eV above its band gap of 4.39 eV; the index at 589 nm would be 1.95; the Abbe number would be 16.9; a film's efficiency would be 0.0%."]}, "run_times": {"this_property": ["r²SCAN single point, 2 runs (9 atoms): 8 s (150 k-points) and 10 s (48 k-points) on 4 vCPUs.", "r²SCAN single point with band energies, 2 runs (9 atoms, 48 k-points): 12 s (bands at 46 k-points) and 16 s (bands at 39 k-points) on 4 vCPUs (AMD EPYC).", "HSE06 single point with band energies (9 atoms, 3×3×3 k-mesh, bands at 9 k-points): 2.4 min on 16 vCPUs (Intel Xeon).", "r²SCAN+SOC single point with band energies (9 atoms, 48 k-points, with a search for the band edges over many further k-points): 11 s on 16 vCPUs (Intel Xeon).", "r²SCAN+SOC single point with independent-particle optics (9 atoms, 4×4×4 k-mesh, 16×16×16 k-mesh for the optics, 196 bands): 16 min on 16 vCPUs (Intel Xeon).", "r²SCAN single point with independent-particle optics (9 atoms, 4×4×4 k-mesh, 16×16×16 k-mesh for the optics, 98 bands): 2.2 min on 16 vCPUs (Intel Xeon).", "r²SCAN single point with independent-particle optics (9 atoms, 4×4×4 k-mesh, 98 bands, k·p interpolation between the k-points): 32 s on 4 vCPUs (AMD EPYC).", "Together these used 5.5 vCPU-hours."]}}